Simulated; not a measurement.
{"subject": "Diffusion of one Na adatom on fcc Co(100)", "series": ["Adatoms on fcc Co(100), in which the adatom changes", "Na adatoms on metals' fcc (100) faces, in which the substrate's metal changes"], "substrate": "The cell has Co₈₀ and one adatom, in 10.06 × 10.06 Å at 90°, and is 22.8 Å high. It was cut from the fcc crystal (a = 3.557 Å in RPBE), with close-packed rows along x, and its lowest 32 atoms are held. In RPBE the slab's moments of over 0.3 μB are all parallel. The clean slab was relaxed in each semilocal method, also from one random shake, which found nothing lower by over 0.02 eV. No other reconstruction was tried, whatever the real face does.", "method": {"RPBE": "Plane-wave PAW in the DFT code, with a cutoff of 420 eV (the middle of a smooth one), 3 × 3 k-points centred on Γ, Gaussian smearing of 0.15 eV extrapolated to zero, and a dipole correction. Spin is collinear, with a free moment. Each site and saddle is converged to 0.03 eV/Å on DFT's own forces, and each saddle's DFT curvature along its path is negative or nearly zero, unless a doubt says otherwise. Forces had an SCF tolerance of 1e-6 eV an atom, which is looser than the default. Each energy had the default, and the program's search for lower electronic states. In a magnetic slab that search keeps the order of the slab's moments.", "r²SCAN+rVV10": "Converged in the same way at its own lattice constant (-1.5%), with a cutoff of 510 eV. Its points began at RPBE's, and it had no search of its own for other sites or paths.", "search": "The learned potential PET-OMat-S v1.0.0, corrected to this case's 8 RPBE points, proposed the structures. From 5 unlike places it found 2 sites and traced 2 paths between sites, and 6 exchanges with one surface atom, of which DFT followed the lowest if it came within about 0.6 eV of the hops. Every energy here is DFT's, but which sites a saddle joins, and the stability of each point in other directions, rest on that corrected potential. An exchange that DFT didn't follow can still end far below the adatom's lowest site.", "left_out": "The energies have no zero-point or thermal part, and no spin–orbit coupling. The cell is neutral, and the surface has no defects but those named."}, "known_errors": ["Against 87 measured barriers on flat faces, mostly of metals, r²SCAN+rVV10's median error is 26% (0.08 eV), more often too high than too low, which misses our mark of 20%. Between cases that share an adatom or a substrate and differ by over 0.1 eV, it has the right order in 169 of 186 pairs, with a mean error of 47% of the mean difference. The measurements have errors too, and those of different laboratories sometimes differ severalfold. On the 67 that all three have, the median errors are 25% in r²SCAN+rVV10, 26% in PBEsol and 19% in RPBE.", "Against 26 measured adsorption energies of metal atoms, nearly all on metals, r²SCAN+rVV10's median error is 26% (0.53 eV; always guessing the measured median gives 15%), and it binds too strongly in 21. That misses our mark of 10%.", "A harder search from other starts, begun on another potential, was made for 24 random cases of this sort. It changed none of 31 barriers by over 0.03 eV, and 2 more had a value in only one of the searches. Rearranged structures are only met by chance, and it met one over 0.1 eV below the usual search's lowest in 1 of those cases. In one its lowest site was 1.6 eV (20%) higher.", "In 15 random cases on flat metals, two more layers with a finer k-mesh and more vacuum changed barriers by a mean of 0.01 eV (2% of their mean size) and at most 0.03 eV, and adsorption energies by a mean of 0.04 eV (1% or less of their mean size) and at most 0.14 eV. In 1 case the larger cell gave no barrier. In one more the two cells' lowest sites were unlike structures, 2.8 eV apart.", "In 11 random cases on flat metals, a wider cell changed barriers by a mean of 0.01 eV (3% of their mean size) and at most 0.07 eV, and adsorption energies by a mean of 0.04 eV (1% of their mean size) and at most 0.11 eV. In one more the two cells' lowest sites were unlike structures, 1.1 eV apart."], "meanings": "An adsorption energy is from the clean slab and the free atom, and is negative where the atom binds. A barrier for hopping is the highest saddle on the lowest route that was found from the adatom's lowest site to a copy of it, less that site's energy. A structure counts as rearranged, and not as a site, if an atom of the slab has left its place, or if the adatom lies over 2 Å below where it would touch the slab from above (by covalent radii).", "energies_eV": {"barrier for hopping, in the easiest direction": {"RPBE": 0.053, "r²SCAN+rVV10": 0.053}, "adsorption energy": {"RPBE": -1.742, "r²SCAN+rVV10": -1.932}}, "rates_per_second": {"about": "At 25, 100, 250 and 400 °C, for crossing one copy of that saddle from the site that its barrier counts from, by transition-state theory with no tunnelling or recrossing. Every method takes RPBE's prefactors, which treat the adatom alone, on a held slab, as a quantum harmonic oscillator. The prefactors haven't been checked against measurements, and an error of 0.1 eV in a barrier changes a rate 49-fold at 25 °C and 5.6-fold at 400 °C.", "hopping, in the easiest direction": {"prefactor": "1.6e12, 1.6e12, 1.6e12, 1.6e12 (from vibrations of 1.6, 1.6 and 4.8 THz at the site, and 1.6 and 5.0 THz across the saddle)", "RPBE": "2.1e11, 3.1e11, 5.0e11, 6.5e11", "r²SCAN+rVV10": "2.1e11, 3.1e11, 5.0e11, 6.5e11"}}, "routes_in_RPBE": {"barrier for hopping, in the easiest direction": "Routes of this height span the whole plane. On the corrected potential one of them has 1 move, of 2.5 Å, and advances by (-2.5, 0.0) Å."}, "sites_and_saddles_in_RPBE": {"lowest site": {"place": "a fourfold hollow", "nearest_neighbours_A": "2 Co at 3.06, 2 Co at 3.07", "height_over_the_clean_slab's_outermost_atom_A": 2.49, "most_displaced_atom_of_the_slab": "Co, by 0.02 Å", "adatom's_Bader_charge_e": 0.76, "adatom's_Hirshfeld_moment_muB_along_the_top_layer's": -0.06, "change_in_the_work_function_eV": -1.16, "atoms_around_the_adatom_A": "Na 0.00 0.00 0.00; Co -1.23 1.25 -2.50; Co -1.23 -1.25 -2.50; Co 1.27 1.25 -2.50; Co 1.27 -1.25 -2.50; Co 0.02 0.00 -4.22"}, "saddle of the hop": {"energy_over_the_lowest_site_eV": 0.053, "place": "a bridge", "nearest_neighbours_A": "1 Co at 2.87, 1 Co at 2.90", "height_over_the_clean_slab's_outermost_atom_A": 2.55, "most_displaced_atom_of_the_slab": "Co, by 0.05 Å", "adatom's_Bader_charge_e": 0.76, "adatom's_Hirshfeld_moment_muB_along_the_top_layer's": -0.06, "change_in_the_work_function_eV": -1.22, "adatom's_rough_share_of_the_motion_along_the_path": 1.0, "atoms_around_the_adatom_A": "Na 0.00 0.00 0.00; Co -1.22 0.00 -2.60; Co 1.29 0.00 -2.60; Co -1.21 -2.48 -2.53; Co -1.21 2.49 -2.53; Co 1.29 -2.48 -2.53; Co 1.29 2.50 -2.53"}}, "clean_surface": {"work_function_eV": {"RPBE": 4.36, "r²SCAN+rVV10": 4.43}, "top_layer's_d_band_centre_from_the_Fermi_level_eV": {"RPBE": {"Co": -1.45}}, "largest_Hirshfeld_moment_of_an_atom_muB": {"RPBE": 1.9, "r²SCAN+rVV10": 1.97}}, "free_atom": {"moment_muB": {"RPBE": 1.0, "r²SCAN+rVV10": 1.0}}, "run_times": ["r²SCAN+rVV10 relaxation of a bulk metal in the DFT code (1 atoms): 13 s on 8 vCPUs (AMD EPYC).", "r²SCAN+rVV10 relaxation of a clean slab (80 atoms): 447 s on 16 vCPUs (AMD EPYC).", "RPBE relaxation of a bulk metal in the DFT code (1 atoms): 6 s on 8 vCPUs (AMD EPYC).", "RPBE relaxation of a clean slab, 2 runs (80 atoms): 51 to 376 s each on 16 vCPUs (AMD EPYC, Intel Xeon).", "search for sites and paths on the learned potential PET-OMat-S v1.0.0 (81 atoms): 239 s on 8 vCPUs (AMD EPYC).", "RPBE single points that steer the search in the DFT code, 3 runs (81 atoms): 11 to 25 s each on one H100.", "search for sites and paths on the learned potential PET-OMat-S v1.0.0, corrected to the DFT points so far, 3 runs (81 atoms): 71 to 335 s each on 8 vCPUs (AMD EPYC, Intel Xeon).", "RPBE points that settle a minimum, and its search for lower states, in the DFT code (81 atoms): 31 s on one H100.", "RPBE points that settle a saddle, and its search for lower states, in the DFT code (81 atoms): 39 s on one H100.", "RPBE single point of a clean slab, with the search for lower states, in the DFT code (80 atoms): 361 s on 16 vCPUs (AMD EPYC).", "RPBE states of a free atom in the DFT code (1 atoms): 10 s on 8 vCPUs (AMD EPYC).", "RPBE single points for the adatom's vibrations in the DFT code, 2 runs (81 atoms): 27 to 33 s each on one H100.", "r²SCAN+rVV10 single point of a clean slab, with the search for lower states, in the DFT code (80 atoms): 563 s on 16 vCPUs (Intel Xeon).", "r²SCAN+rVV10 states of a free atom in the DFT code (1 atoms): 128 s on 8 vCPUs (Intel Xeon).", "r²SCAN+rVV10 points that settle a minimum, and its search for lower states, in the DFT code (81 atoms): 51 s on one H100.", "r²SCAN+rVV10 points that settle a saddle, and its search for lower states, in the DFT code (81 atoms): 47 s on one H100."]}